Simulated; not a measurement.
{"conductor": "Cu (fcc)", "space_group": "Fm-3m (225)", "shape": "a free-standing wire along [110]", "atoms_in_the_bare_cut's_repeat": "Cu10", "nominal_diameter_nm_at_r²SCAN's_lattice": 0.76, "series": ["The wires of Cu (fcc) along [110]", "Conductors' bare wires of about 0.8 nm in diameter"], "about": "The ballistic conductance counts the channels that are open along the current, with the atoms at rest. It's the most that this perfect periodic structure could pass, with ideal contacts, and isn't a resistivity: a real line conducts far less once it's longer than a mean free path, and roughness can scatter its surface's states most.", "method": "Plane-wave PAW DFT in VASP, in r²SCAN, PBEsol and RPBE, at 450 eV, with the datasets Cu, about 11 Å of vacuum and no dipole correction. The structure is r²SCAN's, and in PBEsol and RPBE it's scaled evenly to that method's own bulk volume, without being relaxed again. The self-consistent run, which gives the work function, has a Gaussian smearing of 0.06 eV, and k-points that span 60 Å or more. In its fixed potential we took the bands and their slopes at 115 k-points in r²SCAN, on a mesh that is 6 times as fine near the Fermi level. Our own script then continued each level linearly across its cell of that mesh, found the chemical potential at 300 K, and averaged the number of open channels over the electrons' energies. The bulk's values are calculated likewise, along the same direction. The nominal diameter and cross-section are those of a cylinder that holds the conductor's atoms at the bulk's mean volume for an atom. The excess energy is at 0 K, over as much of the bulk crystal as its atoms make. 1 fΩ m² is 10⁻¹⁵ Ω m², and one quantum is 77.5 µS.", "structure_found_by": "Of the round cuts of about this diameter through the crystal, we took the one that breaks the fewest bonds for its girth, by a count of bonds and not by DFT. It keeps r²SCAN's bulk lattice along its axis, in the shortest repeat. PBEsol relaxed all its atoms, both as cut and from a shaken start with no symmetry. The shaken one ended no lower, to within 5 meV, so r²SCAN then relaxed the other. Longer repeats and other packings weren't searched, so it needn't be the lowest form, and a real wire might reconstruct or break up. r²SCAN's relaxation has 0.1 eV of smearing, and k-points that span 40 Å or more. With those it also tried a start with parallel moments and one with mixed signs. No moment of 0.1 μB stayed that lowers the cell by 3 meV, so the final runs start with no spin. r²SCAN was also searched again with its final run's settings, from parallel and mixed moments, and the lowest settled state is taken if it's over 3 meV lower, in that method alone and with no further relaxation.", "tests": "Our sums gave free electrons' exact conductance within 1% in one, two and three dimensions, but they can miscount at a node or a small gap, usually upwards, unless the mesh there is very fine. Several metals' bulk conductances are within about 1% of those that a second code, our DFT code, gave by another method, and CoSi's and CuAl2's within 3%. A finer mesh moved most tested bulks' by at most about 1%. In six wires, of Cu, Ru, Mo, NiAl, CoSi and NbAs, a cutoff of 600 eV, 5 Å more vacuum or denser k-points in the self-consistent run moved r²SCAN's conductance by at most 1.3%, its excess energy by 0.2% and its work function by 0.09 eV (2%). Two other settings matter more. ", "lab_check": "The conductance hasn't been checked against measurements. The work functions missed our check, on 24 clean faces of ten elements, in films of 1.5 nm or more, against Derry, Kern and Worth's recommended values (as arXiv:1902.07811 quotes them). On average r²SCAN's were 0.28 eV (5.9%) off, PBEsol's 0.20 eV (4.2%) and RPBE's 0.41 eV (8.7%), mostly too low, where our mark was 5%. Their changes between faces were 38 to 43% off, against a mark of 35%, though about 89% had the right sign.", "results": {"r²SCAN": {"ballistic_conductance_along": {"[110]": {"in_quanta_of_2e2_over_h": 8.0, "per_area_of_the_cross_section_per_fOhm_m2": 1.37, "the_bulk's_per_fOhm_m2": 1.17, "over_the_bulk's": 1.17, "quanta_with_the_chemical_potential_shifted_by_eV": {"-0.2": 7.96, "-0.1": 8.0, "+0.1": 7.99, "+0.2": 7.85}, "conductivity_over_the_bulk's_if_all_states_had_one_lifetime": 1.11}}, "density_of_states_at_the_chemical_potential_per_eV_and_atom_of_the_conductor": 0.317, "the_bulk's_density_of_states": 0.282, "work_function_eV": 4.54, "excess_energy_eV_per_atom": 0.695, "excess_energy_per_nominal_surface_J_m2": 1.85}, "PBEsol": {"lengths_scaled_by": 0.9966, "ballistic_conductance_along": {"[110]": {"in_quanta_of_2e2_over_h": 8.0, "per_area_of_the_cross_section_per_fOhm_m2": 1.38, "the_bulk's_per_fOhm_m2": 1.18, "over_the_bulk's": 1.17, "quanta_with_the_chemical_potential_shifted_by_eV": {"-0.2": 7.96, "-0.1": 8.0, "+0.1": 7.99, "+0.2": 7.85}, "conductivity_over_the_bulk's_if_all_states_had_one_lifetime": 1.11}}, "density_of_states_at_the_chemical_potential_per_eV_and_atom_of_the_conductor": 0.329, "the_bulk's_density_of_states": 0.295, "work_function_eV": 4.63, "excess_energy_eV_per_atom": 0.716, "excess_energy_per_nominal_surface_J_m2": 1.92}, "RPBE": {"lengths_scaled_by": 1.0272, "ballistic_conductance_along": {"[110]": {"in_quanta_of_2e2_over_h": 8.0, "per_area_of_the_cross_section_per_fOhm_m2": 1.3, "the_bulk's_per_fOhm_m2": 1.12, "over_the_bulk's": 1.16, "quanta_with_the_chemical_potential_shifted_by_eV": {"-0.2": 7.94, "-0.1": 8.0, "+0.1": 7.99, "+0.2": 7.8}, "conductivity_over_the_bulk's_if_all_states_had_one_lifetime": 1.11}}, "density_of_states_at_the_chemical_potential_per_eV_and_atom_of_the_conductor": 0.351, "the_bulk's_density_of_states": 0.309, "work_function_eV": 4.36, "excess_energy_eV_per_atom": 0.518, "excess_energy_per_nominal_surface_J_m2": 1.3}}, "agreement_on_the_conductance_per_area": {"[110]": {"range_across_methods_as_percent_of_their_mean": 6, "it_is": "above the bulk's in every method"}}, "inside_the_wire": {"about": "In r²SCAN. The shares of the conductance along [110] weigh each state by its projections on the atoms' spheres, which favour d orbitals.", "a_bond_joins_atoms_of_the_ideal_cut_within_A": 3.03, "percent_of_the_bulk's_bonds_lost": 30, "mean_change_in_a_bond's_length_percent": -1.4, "widest_distance_across_between_nuclei_A": 6.4, "percent_of_atoms_that_lost_a_bond": 80, "percent_of_the_conductance_on_those": 80}, "structure_in_r²SCAN": {"repeat_A": [[2.5284, 0.0, 0.0]], "currents'_directions": {"[110]": [1.0, 0.0, 0.0]}, "atoms_A": [["Cu", 0.0, 3.328, 7.623], ["Cu", 1.264, 5.472, 7.619], ["Cu", 1.264, 3.999, 9.726], ["Cu", 0.0, 4.801, 5.516], ["Cu", 1.265, 2.698, 5.627], ["Cu", 1.263, 1.207, 7.614], ["Cu", 0.0, 1.879, 9.608], ["Cu", -0.001, 6.102, 9.615], ["Cu", 1.264, 6.921, 5.634], ["Cu", 0.001, 7.593, 7.628]]}, "run_times": ["r²SCAN relaxation of a bulk crystal, in VASP (1 atoms): 18 s on 16 vCPUs (AMD EPYC).", "r²SCAN bands of a bulk crystal, in VASP (1 atoms): 175 s on 16 vCPUs (AMD EPYC).", "PBEsol relaxation of a bulk crystal, in VASP, 2 runs (1 atoms): 5 to 10 s each on 16 vCPUs (AMD EPYC).", "PBEsol bands of a bulk crystal, in VASP (1 atoms): 83 s on 16 vCPUs (AMD EPYC).", "RPBE relaxation of a bulk crystal, in VASP, 2 runs (1 atoms): 6 to 14 s each on 16 vCPUs (AMD EPYC).", "RPBE bands of a bulk crystal, in VASP (1 atoms): 78 s on 16 vCPUs (AMD EPYC).", "PBEsol relaxation of a wire, in VASP, 2 runs (10 atoms): 114 to 140 s each on 16 vCPUs (AMD EPYC, Intel Xeon).", "r²SCAN relaxation of a wire, in VASP (10 atoms): 439 s on 16 vCPUs (AMD EPYC).", "r²SCAN single point of a wire, in VASP, 4 runs (10 atoms): 274 to 299 s each on 16 vCPUs (AMD EPYC).", "r²SCAN bands of a wire, in VASP (10 atoms): 626 s on 16 vCPUs (Intel Xeon).", "r²SCAN single point of a bulk crystal, in VASP (1 atoms): 53 s on 16 vCPUs (AMD EPYC).", "PBEsol bands of a wire, in VASP (10 atoms): 611 s on 16 vCPUs (AMD EPYC).", "PBEsol single point of a bulk crystal, in VASP (1 atoms): 20 s on 16 vCPUs (AMD EPYC).", "RPBE bands of a wire, in VASP (10 atoms): 528 s on 16 vCPUs (AMD EPYC).", "RPBE single point of a bulk crystal, in VASP (1 atoms): 20 s on 16 vCPUs (AMD EPYC)."]}